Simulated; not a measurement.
{"formula": "Cu2MgTe3", "space_group": "P2_1/m", "property": "Bader charges", "method": {"name": "r²SCAN+rVV10, with Bader's analysis of the density", "program": "our DFT code", "known_error": "In our tests on over 100 crystals, our DFT code's and VASP's mean charges of an element differed by 0.01 e in the median, and by about 0.3 e at most, in perchlorates, where our DFT code's match a calculation with all the electrons."}, "notes": ["Sites are numbered by element in the order of the structure's list, and are given only where an element's atoms differ by 0.05 e or more.", "A Bader charge is not an oxidation state: in a salt it's usually smaller, and in an alloy it also counts how the atoms share the space.", "Our own script averages the atoms' charges, and gives any maximum of the density on a bond between two like atoms of a non-metal or metalloid to those atoms.", "Electrons between the atoms, as in an electride, count as an atom's unless the density has a maximum there.", "The values leave out spin–orbit coupling."], "structure": {"cell": {"a": 8.148, "b": 3.348, "c": 11.183, "beta": 103.57}, "sites": [["Cu", "2e", -0.0043, 0.25, 0.0863], ["Cu", "2e", 0.4032, 0.25, 0.4252], ["Mg", "2e", 0.7272, 0.25, 0.8012], ["Te", "2e", 0.0755, 0.25, 0.3273], ["Te", "2e", 0.2632, 0.25, 0.9827], ["Te", "2e", 0.3969, 0.25, 0.6596]], "relaxed_in": "r²SCAN+rVV10", "starting_structure": "a calculated one from the Alexandria database"}, "values": {"mean_charges_e": {"Cu": 0.06, "Mg": 1.62, "Te": -0.58}, "charges_of_unlike_sites_e": {"Cu1": 0.01, "Cu2": 0.1, "Te1": -0.61, "Te2": -0.64, "Te3": -0.49}, "mean_basin_volumes_Å3": {"Cu": 14.5, "Mg": 6.2, "Te": 37.7}}, "ground_state": {"method": "r²SCAN+rVV10", "program": "our DFT code", "energy_above_hull_meV_per_atom": 111, "magnetic_order": "none"}, "run_times": {"this_property": ["Our DFT code, r²SCAN+rVV10 single point with Bader charges (12 atoms, 320 k-points): 27 s on 16 vCPUs (Intel Xeon)."]}}